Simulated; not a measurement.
{"material": "amorphous Hf₀.₇Ge₀.₃O₁.₄₅N₀.₃₆ on 4H-SiC", "family": "amorphous insulators on GaN and silicon carbide", "design": {"channel": "4H-SiC", "host": "Hf", "guest": "Ge", "share": 0.3, "nitrogen": 0.2}, "what": "one periodic stack of amorphous Hf₀.₇Ge₀.₃O₁.₄₅N₀.₃₆ and 4H-SiC(0001), with two interfaces", "formula": "Hf26C120Ge11H24N16O62Si120", "method": "Quenched from the melt with the learned potential PET-MAD, and partly relaxed in r²SCAN with the channel's inner planes held. The barriers use this stack's line-up, HSE06 edges for the channel, and dielectric-dependent PBE0 edges for the vibrating glass. The channel is two mirrored halves, whose backs are capped with hydrogen and face each other across a gap.", "check_against_measurements": {"summary": "Barriers for holes were compared with 18 photoemission values from three groups, mostly of simple oxides on GaN. A change of insulator within one group's values was 0.63 eV off, against 1.03 eV for predicting no change, but among the metal oxides alone it was hardly better than predicting no change. Barriers for electrons failed the same check (1.6 eV off, no better than no change), and oxynitrides, the interface's own dipole and the other properties are unchecked.", "properties": {"barrier for holes": {"bar": "missed, with an error in a change of 0.63 eV, where 0.5 was allowed and predicting no change gives 1.03", "least_change_taken_as_resolved": "0.65 eV"}}, "failed": {"barrier for electrons": "an error in a change of 1.63 eV, against a bar of 0.50 and 1.60 for predicting no change"}}, "known_limit": "Against 12 measured cases on GaN and SiC, ten of this method's conduction edges were within about 0.8 eV, as often high as low. MgO's was about 3 eV too low, and that of an oxide of Al and Ti 1.5 eV too high. So a change in the barrier for electrons between insulators was no better than predicting none.", "caveats": ["By our own rule, a cell is partly crystallised if its cations' strongest Bragg peak is over half a perfect crystal's. Glassy ones have 0.15 to 0.4 of it, and some lie between.", "The hybrid's gaps of these glasses can miss those of real films by about 2 eV either way. Silica's is 9.9 eV against a measured 8.9 (Afanas'ev and Stesmans, 2000), and MgO's barriers on GaN are 2.3 eV for holes and 0.1 for electrons, against a measured 1.2 and 2.8 (Supardan and colleagues, 2019)."], "against_photoemission": "This very pair wasn't compared. In the check's HfO₂ on 4H-SiC, the insulator's conduction edge over the channel's valence edge is 0.23 eV above one group's measured value, and the barrier for holes is 0.57 eV above one group's measured value. Nitrogen moves the valence edge, and this design may miss by another amount.", "quench_ps": 14.1, "partly_crystallised": false, "strongest_bragg_peak_of_the_cations": 0.264, "barriers_ev": {"electrons": 0.388, "holes": 1.369}, "r2scan_gap_at_one_k_point_ev": 0.213, "largest_force_left_ev_angstrom": 1.803, "structure_from_learned_potential": {"lattice_angstrom": [[9.228, 5.328, 0.0], [-9.228, 5.328, 0.0], [0.0, 0.0, 45.527]], "sites_fractional": [["Si", 0.9958, 0.5013, 0.6005], ["Si", 0.1685, 0.8382, 0.5994], ["Si", 0.9979, 0.0011, 0.6018], ["Si", 0.1693, 0.3431, 0.6063], ["Si", 0.3332, 0.6758, 0.6023], ["Si", 0.3295, 0.1691, 0.6009], ["Si", 0.5008, 0.5045, 0.6025], ["Si", 0.6652, 0.8378, 0.606], ["Si", 0.4992, 0.0036, 0.6035], ["Si", 0.6594, 0.3298, 0.6009], ["Si", 0.833, 0.6672, 0.6022], ["Si", 0.8378, 0.1698, 0.6031], ["C", 0.1652, 0.6685, 0.5872], ["C", 0.3362, 0.0056, 0.5873], ["C", 0.1633, 0.1717, 0.5895], ["C", 0.3346, 0.5061, 0.5897], ["C", 0.5015, 0.8385, 0.5891], ["C", 0.4965, 0.3366, 0.5875], ["C", 0.6672, 0.6711, 0.5898], ["C", 0.8313, 1.0, 0.5888], ["C", 0.6679, 0.1671, 0.589], ["C", 0.8277, 0.4995, 0.5879], ["C", 0.9975, 0.8343, 0.5877], ["C", 0.0024, 0.3364, 0.5888], ["Si", 0.1668, 0.6667, 0.5463], ["Si", 0.3345, 0.0011, 0.5464], ["Si", 0.1655, 0.1682, 0.5473], ["Si", 0.3332, 0.5007, 0.5475], ["Si", 0.5008, 0.8345, 0.5474], ["Si", 0.4993, 0.3342, 0.5464], ["Si", 0.6667, 0.6679, 0.5475], ["Si", 0.8324, 0.9995, 0.5473], ["Si", 0.6669, 0.1662, 0.5471], ["Si", 0.8321, 0.4999, 0.5465], ["Si", 0.9989, 0.8333, 0.5464], ["Si", 0.0009, 0.3334, 0.5472], ["C", 0.1667, 0.5, 0.5329], ["C", 0.3333, 0.8333, 0.5329], ["C", 0.1667, 1.0, 0.5329], ["C", 0.3333, 0.3333, 0.5329], ["C", 0.5, 0.6667, 0.5329], ["C", 0.5, 0.1667, 0.5329], ["C", 0.6667, 0.5, 0.5329], ["C", 0.8333, 0.8333, 0.5329], ["C", 0.6667, 1.0, 0.5329], ["C", 0.8333, 0.3333, 0.5329], ["C", 0.0, 0.6667, 0.5329], ["C", 0.0, 0.1667, 0.5329], ["Si", 0.1667, 0.5, 0.4913], ["Si", 0.3333, 0.8333, 0.4913], ["Si", 0.1667, 1.0, 0.4913], ["Si", 0.3333, 0.3333, 0.4913], ["Si", 0.5, 0.6667, 0.4913], ["Si", 0.5, 0.1667, 0.4913], ["Si", 0.6667, 0.5, 0.4913], ["Si", 0.8333, 0.8333, 0.4913], ["Si", 0.6667, 1.0, 0.4913], ["Si", 0.8333, 0.3333, 0.4913], ["Si", 0.0, 0.6667, 0.4913], ["Si", 0.0, 0.1667, 0.4913], ["C", 0.1667, 0.6667, 0.4775], ["C", 0.3333, 0.0, 0.4775], ["C", 0.1667, 0.1667, 0.4775], ["C", 0.3333, 0.5, 0.4775], ["C", 0.5, 0.8333, 0.4775], ["C", 0.5, 0.3333, 0.4775], ["C", 0.6667, 0.6667, 0.4775], ["C", 0.8333, 0.0, 0.4775], ["C", 0.6667, 0.1667, 0.4775], ["C", 0.8333, 0.5, 0.4775], ["C", 0.0, 0.8333, 0.4775], ["C", 0.0, 0.3333, 0.4775], ["Si", 0.1667, 0.6667, 0.436], ["Si", 0.3333, 0.0, 0.436], ["Si", 0.1667, 0.1667, 0.436], ["Si", 0.3333, 0.5, 0.436], ["Si", 0.5, 0.8333, 0.436], ["Si", 0.5, 0.3333, 0.436], ["Si", 0.6667, 0.6667, 0.436], ["Si", 0.8333, 0.0, 0.436], ["Si", 0.6667, 0.1667, 0.436], ["Si", 0.8333, 0.5, 0.436], ["Si", 0.0, 0.8333, 0.436], ["Si", 0.0, 0.3333, 0.436], ["C", 1.0, 0.5, 0.4223], ["C", 0.1667, 0.8333, 0.4223], ["C", 0.0, 0.0, 0.4223], ["C", 0.1667, 0.3333, 0.4223], ["C", 0.3333, 0.6667, 0.4223], ["C", 0.3333, 0.1667, 0.4223], ["C", 0.5, 0.5, 0.4223], ["C", 0.6667, 0.8333, 0.4223], ["C", 0.5, 1.0, 0.4223], ["C", 0.6667, 0.3333, 0.4223], ["C", 0.8333, 0.6667, 0.4223], ["C", 0.8333, 0.1667, 0.4223], ["Si", 1.0, 0.5, 0.3807], ["Si", 0.1667, 0.8333, 0.3807], ["Si", 0.0, 0.0, 0.3807], ["Si", 0.1667, 0.3333, 0.3807], ["Si", 0.3333, 0.6667, 0.3807], ["Si", 0.3333, 0.1667, 0.3807], ["Si", 0.5, 0.5, 0.3807], ["Si", 0.6667, 0.8333, 0.3807], ["Si", 0.5, 1.0, 0.3807], ["Si", 0.6667, 0.3333, 0.3807], ["Si", 0.8333, 0.6667, 0.3807], ["Si", 0.8333, 0.1667, 0.3807], ["C", 0.1667, 0.6667, 0.3669], ["C", 0.3333, 0.0, 0.3669], ["C", 0.1667, 0.1667, 0.3669], ["C", 0.3333, 0.5, 0.3669], ["C", 0.5, 0.8333, 0.3669], ["C", 0.5, 0.3333, 0.3669], ["C", 0.6667, 0.6667, 0.3669], ["C", 0.8333, 0.0, 0.3669], ["C", 0.6667, 0.1667, 0.3669], ["C", 0.8333, 0.5, 0.3669], ["C", 0.0, 0.8333, 0.3669], ["C", 0.0, 0.3333, 0.3669], ["H", 0.1667, 0.6667, 0.3434], ["H", 0.3333, 0.0, 0.3434], ["H", 0.1667, 0.1667, 0.3434], ["H", 0.3333, 0.5, 0.3434], ["H", 0.5, 0.8333, 0.3434], ["H", 0.5, 0.3333, 0.3434], ["H", 0.6667, 0.6667, 0.3434], ["H", 0.8333, 0.0, 0.3434], ["H", 0.6667, 0.1667, 0.3434], ["H", 0.8333, 0.5, 0.3434], ["H", 0.0, 0.8333, 0.3434], ["H", 0.0, 0.3333, 0.3434], ["Si", 0.9985, 0.4986, 0.9984], ["Si", 0.1709, 0.8429, 0.9975], ["Si", 0.9965, 0.9986, 0.9998], ["Si", 0.1666, 0.336, 0.0015], ["Si", 0.3363, 0.6737, 0.999], ["Si", 0.3359, 0.1716, 0.0003], ["Si", 0.4977, 0.5015, 0.9999], ["Si", 0.6645, 0.8366, 0.9989], ["Si", 0.501, 0.0016, 0.0011], ["Si", 0.6661, 0.3357, 0.0015], ["Si", 0.8356, 0.6656, 0.9986], ["Si", 0.8336, 0.167, 0.0007], ["C", 0.1652, 0.6703, 0.0115], ["C", 0.3339, 0.0037, 0.0138], ["C", 0.1658, 0.1669, 0.014], ["C", 0.3336, 0.5043, 0.0142], ["C", 0.5009, 0.8354, 0.0151], ["C", 0.5, 0.3368, 0.0148], ["C", 0.6687, 0.6687, 0.0119], ["C", 0.8317, 0.0, 0.0141], ["C", 0.6677, 0.169, 0.0143], ["C", 0.8355, 0.5021, 0.014], ["C", 0.0007, 0.8329, 0.013], ["C", 0.0001, 0.3357, 0.0144], ["Si", 0.1662, 0.6676, 0.054], ["Si", 0.3328, 0.0002, 0.0551], ["Si", 0.1664, 0.1664, 0.0552], ["Si", 0.3336, 0.5012, 0.0552], ["Si", 0.5003, 0.8335, 0.0554], ["Si", 0.4997, 0.3339, 0.0556], ["Si", 0.6672, 0.6671, 0.0544], ["Si", 0.8327, 0.9998, 0.0552], ["Si", 0.6669, 0.1668, 0.0554], ["Si", 0.8344, 0.5009, 0.0552], ["Si", 0.0003, 0.8328, 0.0547], ["Si", 0.0001, 0.3341, 0.0554], ["C", 0.1667, 0.5, 0.069], ["C", 0.3333, 0.8333, 0.069], ["C", 0.1667, 1.0, 0.069], ["C", 0.3333, 0.3333, 0.069], ["C", 0.5, 0.6667, 0.069], ["C", 0.5, 0.1667, 0.069], ["C", 0.6667, 0.5, 0.069], ["C", 0.8333, 0.8333, 0.069], ["C", 0.6667, 1.0, 0.069], ["C", 0.8333, 0.3333, 0.069], ["C", 0.0, 0.6667, 0.069], ["C", 0.0, 0.1667, 0.069], ["Si", 0.1667, 0.5, 0.1106], ["Si", 0.3333, 0.8333, 0.1106], ["Si", 0.1667, 1.0, 0.1106], ["Si", 0.3333, 0.3333, 0.1106], ["Si", 0.5, 0.6667, 0.1106], ["Si", 0.5, 0.1667, 0.1106], ["Si", 0.6667, 0.5, 0.1106], ["Si", 0.8333, 0.8333, 0.1106], ["Si", 0.6667, 1.0, 0.1106], ["Si", 0.8333, 0.3333, 0.1106], ["Si", 0.0, 0.6667, 0.1106], ["Si", 0.0, 0.1667, 0.1106], ["C", 0.1667, 0.6667, 0.1245], ["C", 0.3333, 0.0, 0.1245], ["C", 0.1667, 0.1667, 0.1245], ["C", 0.3333, 0.5, 0.1245], ["C", 0.5, 0.8333, 0.1245], ["C", 0.5, 0.3333, 0.1245], ["C", 0.6667, 0.6667, 0.1245], ["C", 0.8333, 0.0, 0.1245], ["C", 0.6667, 0.1667, 0.1245], ["C", 0.8333, 0.5, 0.1245], ["C", 0.0, 0.8333, 0.1245], ["C", 0.0, 0.3333, 0.1245], ["Si", 0.1667, 0.6667, 0.1659], ["Si", 0.3333, 0.0, 0.1659], ["Si", 0.1667, 0.1667, 0.1659], ["Si", 0.3333, 0.5, 0.1659], ["Si", 0.5, 0.8333, 0.1659], ["Si", 0.5, 0.3333, 0.1659], ["Si", 0.6667, 0.6667, 0.1659], ["Si", 0.8333, 0.0, 0.1659], ["Si", 0.6667, 0.1667, 0.1659], ["Si", 0.8333, 0.5, 0.1659], ["Si", 0.0, 0.8333, 0.1659], ["Si", 0.0, 0.3333, 0.1659], ["C", 1.0, 0.5, 0.1796], ["C", 0.1667, 0.8333, 0.1796], ["C", 0.0, 0.0, 0.1796], ["C", 0.1667, 0.3333, 0.1796], ["C", 0.3333, 0.6667, 0.1796], ["C", 0.3333, 0.1667, 0.1796], ["C", 0.5, 0.5, 0.1796], ["C", 0.6667, 0.8333, 0.1796], ["C", 0.5, 1.0, 0.1796], ["C", 0.6667, 0.3333, 0.1796], ["C", 0.8333, 0.6667, 0.1796], ["C", 0.8333, 0.1667, 0.1796], ["Si", 1.0, 0.5, 0.2212], ["Si", 0.1667, 0.8333, 0.2212], ["Si", 0.0, 0.0, 0.2212], ["Si", 0.1667, 0.3333, 0.2212], ["Si", 0.3333, 0.6667, 0.2212], ["Si", 0.3333, 0.1667, 0.2212], ["Si", 0.5, 0.5, 0.2212], ["Si", 0.6667, 0.8333, 0.2212], ["Si", 0.5, 1.0, 0.2212], ["Si", 0.6667, 0.3333, 0.2212], ["Si", 0.8333, 0.6667, 0.2212], ["Si", 0.8333, 0.1667, 0.2212], ["C", 0.1667, 0.6667, 0.2351], ["C", 0.3333, 0.0, 0.2351], ["C", 0.1667, 0.1667, 0.2351], ["C", 0.3333, 0.5, 0.2351], ["C", 0.5, 0.8333, 0.2351], ["C", 0.5, 0.3333, 0.2351], ["C", 0.6667, 0.6667, 0.2351], ["C", 0.8333, 0.0, 0.2351], ["C", 0.6667, 0.1667, 0.2351], ["C", 0.8333, 0.5, 0.2351], ["C", 0.0, 0.8333, 0.2351], ["C", 0.0, 0.3333, 0.2351], ["H", 0.1667, 0.6667, 0.2586], ["H", 0.3333, 0.0, 0.2586], ["H", 0.1667, 0.1667, 0.2586], ["H", 0.3333, 0.5, 0.2586], ["H", 0.5, 0.8333, 0.2586], ["H", 0.5, 0.3333, 0.2586], ["H", 0.6667, 0.6667, 0.2586], ["H", 0.8333, 0.0, 0.2586], ["H", 0.6667, 0.1667, 0.2586], ["H", 0.8333, 0.5, 0.2586], ["H", 0.0, 0.8333, 0.2586], ["H", 0.0, 0.3333, 0.2586], ["O", 0.9824, 0.2565, 0.9109], ["O", 0.7813, 0.8804, 0.7558], ["O", 0.1449, 0.2241, 0.7601], ["Hf", 0.3617, 0.6238, 0.7387], ["Ge", 0.7434, 0.575, 0.7917], ["Hf", 0.8439, 0.0752, 0.8888], ["O", 0.7604, 0.3734, 0.6858], ["N", 0.7582, 0.2003, 0.8626], ["Hf", 0.7059, 0.9947, 0.7302], ["O", 0.8827, 0.8407, 0.6926], ["N", 0.9198, 0.7313, 0.7811], ["O", 0.8777, 0.5501, 0.8535], ["Ge", 0.429, 0.5525, 0.8924], ["Ge", 0.7415, 0.0946, 0.83], ["N", 0.8271, 0.2216, 0.8014], ["O", 0.3502, 0.6979, 0.9643], ["O", 0.3293, 0.7825, 0.8327], ["Hf", 0.6087, 0.1843, 0.8938], ["O", 0.9189, 0.0914, 0.7097], ["N", 0.3439, 0.1886, 0.9626], ["O", 0.6275, 0.9196, 0.8121], ["O", 0.9821, 0.6956, 0.9085], ["O", 0.6529, 0.574, 0.7576], ["N", 0.1657, 0.0416, 0.9133], ["Hf", 0.3597, 0.4285, 0.6717], ["O", 0.6725, 0.0192, 0.6873], ["N", 0.9778, 0.4711, 0.9597], ["Ge", 0.0001, 0.3145, 0.947], ["Ge", 0.8757, 0.3946, 0.7136], ["Ge", 0.2149, 0.8489, 0.7079], ["O", 0.6316, 0.3155, 0.6363], ["O", 0.9891, 0.9857, 0.6387], ["O", 0.5401, 0.7926, 0.7178], ["Hf", 0.5079, 0.8549, 0.9376], ["N", 0.1651, 0.3369, 0.9639], ["O", 0.8462, 0.1709, 0.965], ["Hf", 0.6925, 0.4905, 0.8763], ["Hf", 0.6803, 0.4752, 0.6652], ["Hf", 0.1379, 0.5368, 0.6645], ["N", 0.8215, 0.2438, 0.7401], ["O", 0.2323, 0.8541, 0.7822], ["O", 0.9797, 0.9762, 0.965], ["Hf", 0.6726, 0.2268, 0.7728], ["O", 0.3898, 0.4534, 0.7247], ["Ge", 0.1997, 0.1902, 0.8867], ["N", 0.735, 0.3923, 0.9104], ["O", 0.9982, 0.011, 0.8036], ["O", 0.3834, 0.3777, 0.8074], ["O", 0.8465, 0.6518, 0.9614], ["O", 0.6617, 0.0233, 0.9099], ["N", 0.4751, 0.3221, 0.6875], ["O", 0.5133, 0.5067, 0.6399], ["Hf", 0.4284, 0.8885, 0.7958], ["O", 0.0969, 0.7045, 0.6829], ["O", 0.086, 0.8451, 0.8479], ["O", 0.8554, 0.9094, 0.9048], ["Hf", 0.8415, 0.0178, 0.6667], ["O", 0.9876, 0.5015, 0.6358], ["O", 0.1095, 0.5323, 0.8578], ["O", 0.557, 0.2918, 0.7469], ["O", 0.385, 0.5438, 0.8555], ["O", 0.8373, 0.6607, 0.6395], ["Hf", 0.4788, 0.2676, 0.8217], ["O", 0.6127, 0.601, 0.894], ["Hf", 0.8461, 0.7378, 0.7337], ["Hf", 0.9743, 0.8652, 0.9289], ["Hf", 0.1733, 0.2319, 0.8016], ["Ge", 0.8191, 0.4765, 0.9446], ["O", 0.0751, 0.8255, 0.7337], ["O", 0.8565, 0.1654, 0.6385], ["O", 0.0563, 0.5723, 0.8022], ["O", 0.4895, 0.0053, 0.6399], ["Hf", 0.0221, 0.8369, 0.6629], ["Hf", 0.1032, 0.8963, 0.8071], ["O", 0.4975, 0.9999, 0.966], ["O", 0.8969, 0.5435, 0.7363], ["O", 0.8342, 0.0055, 0.846], ["N", 0.6607, 0.846, 0.644], ["Hf", 0.0824, 0.6538, 0.7613], ["N", 0.0395, 0.4049, 0.6986], ["N", 0.1917, 0.3746, 0.6442], ["O", 0.4196, 0.019, 0.9146], ["O", 0.3964, 0.94, 0.693], ["O", 0.6859, 0.5758, 0.7051], ["O", 0.1804, 0.8746, 0.961], ["O", 0.5157, 0.1064, 0.8068], ["O", 0.6519, 0.8406, 0.9634], ["Hf", 0.2728, 0.5745, 0.8262], ["O", 0.3891, 0.6816, 0.7826], ["O", 0.345, 0.6042, 0.6865], ["N", 0.5306, 0.2884, 0.8653], ["O", 0.4789, 0.4903, 0.9642], ["O", 0.3306, 0.696, 0.6381], ["Ge", 0.3256, 0.3414, 0.9471], ["O", 0.1696, 0.8499, 0.6343], ["Hf", 0.7863, 0.8705, 0.8014], ["Hf", 0.494, 0.8319, 0.671], ["Ge", 0.5417, 0.4215, 0.7264], ["O", 0.2639, 0.1047, 0.815], ["O", 0.6695, 0.3494, 0.9662], ["Hf", 0.4125, 0.1174, 0.6682], ["O", 0.4185, 0.6957, 0.9079], ["O", 0.2028, 0.9949, 0.6862], ["O", 0.1458, 0.4915, 0.7528], ["O", 0.6983, 0.6735, 0.8179], ["O", 0.2613, 0.7446, 0.7326], ["O", 0.108, 0.3604, 0.8201], ["O", 0.3249, 0.1698, 0.6366], ["Ge", 0.2981, 0.0376, 0.9379], ["Hf", 0.9266, 0.4074, 0.8271], ["N", 0.3251, 0.364, 0.9082], ["Hf", 0.0317, 0.278, 0.7342], ["Hf", 0.0696, 0.6869, 0.871], ["N", 0.7026, 0.3998, 0.8048], ["O", 0.5706, 0.0083, 0.7594]]}, "structure_after_r2scan": {"lattice_angstrom": [[9.228, 5.328, 0.0], [-9.228, 5.328, 0.0], [0.0, 0.0, 45.527]], "sites_fractional": [["Si", 0.9971, 0.4984, 0.6004], ["Si", 0.1709, 0.8392, 0.6012], ["Si", 0.9959, 0.9956, 0.6028], ["Si", 0.1667, 0.3357, 0.6046], ["Si", 0.3326, 0.671, 0.6027], ["Si", 0.3296, 0.168, 0.6012], ["Si", 0.5007, 0.4995, 0.6028], ["Si", 0.6636, 0.8332, 0.6052], ["Si", 0.4995, 0.0018, 0.6027], ["Si", 0.6623, 0.329, 0.5999], ["Si", 0.8319, 0.661, 0.6022], ["Si", 0.8351, 0.1686, 0.6017], ["C", 0.166, 0.6685, 0.5882], ["C", 0.3354, 0.0042, 0.5875], ["C", 0.1614, 0.1653, 0.5893], ["C", 0.3346, 0.5023, 0.5896], ["C", 0.4996, 0.8346, 0.5891], ["C", 0.4964, 0.3335, 0.5875], ["C", 0.6668, 0.6669, 0.59], ["C", 0.8312, 0.9977, 0.5891], ["C", 0.6667, 0.1647, 0.5879], ["C", 0.83, 0.4974, 0.5873], ["C", 0.9979, 0.8307, 0.5888], ["C", 0.0013, 0.3335, 0.5879], ["Si", 0.1671, 0.6673, 0.5468], ["Si", 0.3343, 0.001, 0.5465], ["Si", 0.1651, 0.1666, 0.5473], ["Si", 0.3337, 0.5005, 0.5475], ["Si", 0.5004, 0.8337, 0.5473], ["Si", 0.4991, 0.3336, 0.5464], ["Si", 0.6666, 0.667, 0.5475], ["Si", 0.8328, 0.9992, 0.5473], ["Si", 0.6667, 0.1658, 0.5466], ["Si", 0.8328, 0.4998, 0.5463], ["Si", 0.9993, 0.8328, 0.5469], ["Si", 0.0008, 0.3331, 0.5468], ["C", 0.1667, 0.5, 0.5329], ["C", 0.3333, 0.8333, 0.5329], ["C", 0.1667, 1.0, 0.5329], ["C", 0.3333, 0.3333, 0.5329], ["C", 0.5, 0.6667, 0.5329], ["C", 0.5, 0.1667, 0.5329], ["C", 0.6667, 0.5, 0.5329], ["C", 0.8333, 0.8333, 0.5329], ["C", 0.6667, 1.0, 0.5329], ["C", 0.8333, 0.3333, 0.5329], ["C", 0.0, 0.6667, 0.5329], ["C", 0.0, 0.1667, 0.5329], ["Si", 0.1667, 0.5, 0.4913], ["Si", 0.3333, 0.8333, 0.4913], ["Si", 0.1667, 1.0, 0.4913], ["Si", 0.3333, 0.3333, 0.4913], ["Si", 0.5, 0.6667, 0.4913], ["Si", 0.5, 0.1667, 0.4913], ["Si", 0.6667, 0.5, 0.4913], ["Si", 0.8333, 0.8333, 0.4913], ["Si", 0.6667, 1.0, 0.4913], ["Si", 0.8333, 0.3333, 0.4913], ["Si", 0.0, 0.6667, 0.4913], ["Si", 0.0, 0.1667, 0.4913], ["C", 0.1667, 0.6667, 0.4775], ["C", 0.3333, 0.0, 0.4775], ["C", 0.1667, 0.1667, 0.4775], ["C", 0.3333, 0.5, 0.4775], ["C", 0.5, 0.8333, 0.4775], ["C", 0.5, 0.3333, 0.4775], ["C", 0.6667, 0.6667, 0.4775], ["C", 0.8333, 0.0, 0.4775], ["C", 0.6667, 0.1667, 0.4775], ["C", 0.8333, 0.5, 0.4775], ["C", 0.0, 0.8333, 0.4775], ["C", 0.0, 0.3333, 0.4775], ["Si", 0.1667, 0.6667, 0.436], ["Si", 0.3333, 0.0, 0.436], ["Si", 0.1667, 0.1667, 0.436], ["Si", 0.3333, 0.5, 0.436], ["Si", 0.5, 0.8333, 0.436], ["Si", 0.5, 0.3333, 0.436], ["Si", 0.6667, 0.6667, 0.436], ["Si", 0.8333, 0.0, 0.436], ["Si", 0.6667, 0.1667, 0.436], ["Si", 0.8333, 0.5, 0.436], ["Si", 0.0, 0.8333, 0.436], ["Si", 0.0, 0.3333, 0.436], ["C", 1.0, 0.5, 0.4223], ["C", 0.1667, 0.8333, 0.4223], ["C", 0.0, 0.0, 0.4223], ["C", 0.1667, 0.3333, 0.4223], ["C", 0.3333, 0.6667, 0.4223], ["C", 0.3333, 0.1667, 0.4223], ["C", 0.5, 0.5, 0.4223], ["C", 0.6667, 0.8333, 0.4223], ["C", 0.5, 1.0, 0.4223], ["C", 0.6667, 0.3333, 0.4223], ["C", 0.8333, 0.6667, 0.4223], ["C", 0.8333, 0.1667, 0.4223], ["Si", 1.0, 0.5, 0.3807], ["Si", 0.1667, 0.8333, 0.3807], ["Si", 0.0, 0.0, 0.3807], ["Si", 0.1667, 0.3333, 0.3807], ["Si", 0.3333, 0.6667, 0.3807], ["Si", 0.3333, 0.1667, 0.3807], ["Si", 0.5, 0.5, 0.3807], ["Si", 0.6667, 0.8333, 0.3807], ["Si", 0.5, 1.0, 0.3807], ["Si", 0.6667, 0.3333, 0.3807], ["Si", 0.8333, 0.6667, 0.3807], ["Si", 0.8333, 0.1667, 0.3807], ["C", 0.1667, 0.6667, 0.3669], ["C", 0.3333, 0.0, 0.3669], ["C", 0.1667, 0.1667, 0.3669], ["C", 0.3333, 0.5, 0.3669], ["C", 0.5, 0.8333, 0.3669], ["C", 0.5, 0.3333, 0.3669], ["C", 0.6667, 0.6667, 0.3669], ["C", 0.8333, 0.0, 0.3669], ["C", 0.6667, 0.1667, 0.3669], ["C", 0.8333, 0.5, 0.3669], ["C", 0.0, 0.8333, 0.3669], ["C", 0.0, 0.3333, 0.3669], ["H", 0.1667, 0.6667, 0.3434], ["H", 0.3333, 0.0, 0.3434], ["H", 0.1667, 0.1667, 0.3434], ["H", 0.3333, 0.5, 0.3434], ["H", 0.5, 0.8333, 0.3434], ["H", 0.5, 0.3333, 0.3434], ["H", 0.6667, 0.6667, 0.3434], ["H", 0.8333, 0.0, 0.3434], ["H", 0.6667, 0.1667, 0.3434], ["H", 0.8333, 0.5, 0.3434], ["H", 0.0, 0.8333, 0.3434], ["H", 0.0, 0.3333, 0.3434], ["Si", 0.9983, 0.4947, 0.998], ["Si", 0.1685, 0.8363, 0.9993], ["Si", 0.9978, 0.9965, 0.9999], ["Si", 0.1668, 0.3324, 0.0011], ["Si", 0.3347, 0.6695, 0.999], ["Si", 0.336, 0.1675, 0.0013], ["Si", 0.4967, 0.4976, 0.9993], ["Si", 0.6646, 0.8338, 0.9991], ["Si", 0.4983, 0.9996, 0.0014], ["Si", 0.6685, 0.3374, 0.9998], ["Si", 0.8357, 0.6637, 0.9989], ["Si", 0.8331, 0.1637, 0.0002], ["C", 0.165, 0.6661, 0.0114], ["C", 0.3326, 0.9997, 0.0142], ["C", 0.1665, 0.1648, 0.0137], ["C", 0.3334, 0.5018, 0.0135], ["C", 0.5002, 0.834, 0.0142], ["C", 0.5016, 0.3351, 0.0141], ["C", 0.6675, 0.6656, 0.0112], ["C", 0.8323, 0.9977, 0.0135], ["C", 0.6669, 0.1676, 0.0128], ["C", 0.8364, 0.5005, 0.0134], ["C", 0.0002, 0.831, 0.0131], ["C", 0.0, 0.3322, 0.0137], ["Si", 0.1657, 0.6662, 0.0544], ["Si", 0.3326, 0.9996, 0.0557], ["Si", 0.1663, 0.166, 0.0553], ["Si", 0.3334, 0.5006, 0.0551], ["Si", 0.5001, 0.8332, 0.0554], ["Si", 0.5002, 0.3337, 0.0555], ["Si", 0.6666, 0.6661, 0.0545], ["Si", 0.8328, 0.9993, 0.0551], ["Si", 0.6668, 0.1668, 0.055], ["Si", 0.8344, 0.5004, 0.055], ["Si", 0.9999, 0.8323, 0.055], ["Si", 0.0001, 0.3335, 0.0552], ["C", 0.1667, 0.5, 0.069], ["C", 0.3333, 0.8333, 0.069], ["C", 0.1667, 1.0, 0.069], ["C", 0.3333, 0.3333, 0.069], ["C", 0.5, 0.6667, 0.069], ["C", 0.5, 0.1667, 0.069], ["C", 0.6667, 0.5, 0.069], ["C", 0.8333, 0.8333, 0.069], ["C", 0.6667, 1.0, 0.069], ["C", 0.8333, 0.3333, 0.069], ["C", 0.0, 0.6667, 0.069], ["C", 0.0, 0.1667, 0.069], ["Si", 0.1667, 0.5, 0.1106], ["Si", 0.3333, 0.8333, 0.1106], ["Si", 0.1667, 1.0, 0.1106], ["Si", 0.3333, 0.3333, 0.1106], ["Si", 0.5, 0.6667, 0.1106], ["Si", 0.5, 0.1667, 0.1106], ["Si", 0.6667, 0.5, 0.1106], ["Si", 0.8333, 0.8333, 0.1106], ["Si", 0.6667, 1.0, 0.1106], ["Si", 0.8333, 0.3333, 0.1106], ["Si", 0.0, 0.6667, 0.1106], ["Si", 0.0, 0.1667, 0.1106], ["C", 0.1667, 0.6667, 0.1245], ["C", 0.3333, 0.0, 0.1245], ["C", 0.1667, 0.1667, 0.1245], ["C", 0.3333, 0.5, 0.1245], ["C", 0.5, 0.8333, 0.1245], ["C", 0.5, 0.3333, 0.1245], ["C", 0.6667, 0.6667, 0.1245], ["C", 0.8333, 0.0, 0.1245], ["C", 0.6667, 0.1667, 0.1245], ["C", 0.8333, 0.5, 0.1245], ["C", 0.0, 0.8333, 0.1245], ["C", 0.0, 0.3333, 0.1245], ["Si", 0.1667, 0.6667, 0.1659], ["Si", 0.3333, 0.0, 0.1659], ["Si", 0.1667, 0.1667, 0.1659], ["Si", 0.3333, 0.5, 0.1659], ["Si", 0.5, 0.8333, 0.1659], ["Si", 0.5, 0.3333, 0.1659], ["Si", 0.6667, 0.6667, 0.1659], ["Si", 0.8333, 0.0, 0.1659], ["Si", 0.6667, 0.1667, 0.1659], ["Si", 0.8333, 0.5, 0.1659], ["Si", 0.0, 0.8333, 0.1659], ["Si", 0.0, 0.3333, 0.1659], ["C", 1.0, 0.5, 0.1796], ["C", 0.1667, 0.8333, 0.1796], ["C", 0.0, 0.0, 0.1796], ["C", 0.1667, 0.3333, 0.1796], ["C", 0.3333, 0.6667, 0.1796], ["C", 0.3333, 0.1667, 0.1796], ["C", 0.5, 0.5, 0.1796], ["C", 0.6667, 0.8333, 0.1796], ["C", 0.5, 1.0, 0.1796], ["C", 0.6667, 0.3333, 0.1796], ["C", 0.8333, 0.6667, 0.1796], ["C", 0.8333, 0.1667, 0.1796], ["Si", 1.0, 0.5, 0.2212], ["Si", 0.1667, 0.8333, 0.2212], ["Si", 0.0, 0.0, 0.2212], ["Si", 0.1667, 0.3333, 0.2212], ["Si", 0.3333, 0.6667, 0.2212], ["Si", 0.3333, 0.1667, 0.2212], ["Si", 0.5, 0.5, 0.2212], ["Si", 0.6667, 0.8333, 0.2212], ["Si", 0.5, 1.0, 0.2212], ["Si", 0.6667, 0.3333, 0.2212], ["Si", 0.8333, 0.6667, 0.2212], ["Si", 0.8333, 0.1667, 0.2212], ["C", 0.1667, 0.6667, 0.2351], ["C", 0.3333, 0.0, 0.2351], ["C", 0.1667, 0.1667, 0.2351], ["C", 0.3333, 0.5, 0.2351], ["C", 0.5, 0.8333, 0.2351], ["C", 0.5, 0.3333, 0.2351], ["C", 0.6667, 0.6667, 0.2351], ["C", 0.8333, 0.0, 0.2351], ["C", 0.6667, 0.1667, 0.2351], ["C", 0.8333, 0.5, 0.2351], ["C", 0.0, 0.8333, 0.2351], ["C", 0.0, 0.3333, 0.2351], ["H", 0.1667, 0.6667, 0.2586], ["H", 0.3333, 0.0, 0.2586], ["H", 0.1667, 0.1667, 0.2586], ["H", 0.3333, 0.5, 0.2586], ["H", 0.5, 0.8333, 0.2586], ["H", 0.5, 0.3333, 0.2586], ["H", 0.6667, 0.6667, 0.2586], ["H", 0.8333, 0.0, 0.2586], ["H", 0.6667, 0.1667, 0.2586], ["H", 0.8333, 0.5, 0.2586], ["H", 0.0, 0.8333, 0.2586], ["H", 0.0, 0.3333, 0.2586], ["O", 0.9818, 0.2468, 0.9104], ["O", 0.7804, 0.8357, 0.7575], ["O", 0.1232, 0.1668, 0.761], ["Hf", 0.3547, 0.5754, 0.7374], ["Ge", 0.7388, 0.5286, 0.796], ["Hf", 0.8571, 0.0541, 0.8911], ["O", 0.7713, 0.36, 0.6857], ["N", 0.7492, 0.1693, 0.8622], ["Hf", 0.7072, 0.9484, 0.7302], ["O", 0.8723, 0.7753, 0.6967], ["N", 0.9196, 0.6802, 0.7855], ["O", 0.8776, 0.5134, 0.8548], ["Ge", 0.4468, 0.5357, 0.8907], ["Ge", 0.7443, 0.0562, 0.8308], ["N", 0.8258, 0.181, 0.8016], ["O", 0.3462, 0.6896, 0.9635], ["O", 0.3409, 0.7381, 0.8325], ["Hf", 0.62, 0.1528, 0.8964], ["O", 0.9147, 0.0515, 0.707], ["N", 0.3489, 0.1761, 0.9628], ["O", 0.6321, 0.8795, 0.8136], ["O", 0.9692, 0.653, 0.9136], ["O", 0.6513, 0.5342, 0.763], ["N", 0.2029, 0.0345, 0.9143], ["Hf", 0.3472, 0.3804, 0.6689], ["O", 0.659, 0.9858, 0.689], ["N", 0.9809, 0.4656, 0.9588], ["Ge", 0.9995, 0.3077, 0.9467], ["Ge", 0.8725, 0.3544, 0.714], ["Ge", 0.1995, 0.8049, 0.7085], ["O", 0.6463, 0.3202, 0.635], ["O", 0.9789, 0.9726, 0.6401], ["O", 0.5369, 0.7498, 0.7176], ["Hf", 0.5019, 0.8326, 0.9373], ["N", 0.1646, 0.326, 0.9627], ["O", 0.8444, 0.165, 0.9642], ["Hf", 0.6805, 0.4487, 0.872], ["Hf", 0.6844, 0.4574, 0.6664], ["Hf", 0.1341, 0.5077, 0.6647], ["N", 0.8177, 0.2, 0.7397], ["O", 0.2311, 0.8083, 0.7842], ["O", 0.9901, 0.9763, 0.9644], ["Hf", 0.668, 0.1798, 0.7728], ["O", 0.3687, 0.3963, 0.7248], ["Ge", 0.304, 0.1804, 0.8892], ["N", 0.7333, 0.3699, 0.9083], ["O", 0.9913, 0.9539, 0.8063], ["O", 0.3696, 0.3192, 0.8059], ["O", 0.8554, 0.658, 0.9615], ["O", 0.6756, 0.0023, 0.9114], ["N", 0.468, 0.2771, 0.6862], ["O", 0.5097, 0.4914, 0.6403], ["Hf", 0.4305, 0.8405, 0.7955], ["O", 0.0845, 0.6741, 0.6815], ["O", 0.1022, 0.7963, 0.8523], ["O", 0.8874, 0.8999, 0.9057], ["Hf", 0.83, 0.0197, 0.6638], ["O", 0.9929, 0.4932, 0.6356], ["O", 0.1103, 0.4935, 0.8594], ["O", 0.551, 0.2477, 0.748], ["O", 0.3901, 0.5059, 0.8545], ["O", 0.8344, 0.6461, 0.6393], ["Hf", 0.4615, 0.211, 0.8209], ["O", 0.6303, 0.5795, 0.89], ["Hf", 0.8357, 0.6802, 0.7372], ["Hf", 0.9962, 0.854, 0.9327], ["Hf", 0.1555, 0.1751, 0.8022], ["Ge", 0.8324, 0.4839, 0.9415], ["O", 0.0692, 0.7771, 0.7366], ["O", 0.8447, 0.1683, 0.6375], ["O", 0.0624, 0.5235, 0.8036], ["O", 0.4897, 0.0038, 0.6387], ["Hf", 0.0075, 0.814, 0.6645], ["Hf", 0.0999, 0.8398, 0.8107], ["O", 0.4781, 0.9922, 0.9651], ["O", 0.8919, 0.4969, 0.7389], ["O", 0.8447, 0.9836, 0.8487], ["N", 0.6587, 0.8388, 0.6431], ["Hf", 0.0826, 0.6088, 0.7625], ["N", 0.035, 0.3662, 0.6978], ["N", 0.1836, 0.3547, 0.6423], ["O", 0.4276, 0.9805, 0.914], ["O", 0.3759, 0.8913, 0.6904], ["O", 0.6647, 0.5254, 0.7091], ["O", 0.1802, 0.8624, 0.9616], ["O", 0.5033, 0.0581, 0.8052], ["O", 0.6507, 0.8377, 0.9633], ["Hf", 0.2659, 0.5294, 0.8258], ["O", 0.3826, 0.6342, 0.7815], ["O", 0.3411, 0.5607, 0.6856], ["N", 0.4878, 0.229, 0.8685], ["O", 0.4743, 0.4791, 0.9632], ["O", 0.3286, 0.6815, 0.639], ["Ge", 0.3224, 0.3235, 0.9477], ["O", 0.1822, 0.8677, 0.6365], ["Hf", 0.7821, 0.8196, 0.8026], ["Hf", 0.4884, 0.7923, 0.6728], ["Ge", 0.5182, 0.3587, 0.7245], ["O", 0.2504, 0.0536, 0.8188], ["O", 0.6787, 0.3605, 0.9643], ["Hf", 0.3786, 0.0662, 0.6664], ["O", 0.4366, 0.6757, 0.9071], ["O", 0.1861, 0.9607, 0.69], ["O", 0.1403, 0.4445, 0.7525], ["O", 0.7015, 0.6298, 0.8235], ["O", 0.252, 0.6955, 0.7312], ["O", 0.1027, 0.3077, 0.823], ["O", 0.3236, 0.1745, 0.6374], ["Ge", 0.3351, 0.0194, 0.943], ["Hf", 0.922, 0.3624, 0.8287], ["N", 0.345, 0.3489, 0.9075], ["Hf", 0.0279, 0.2359, 0.7331], ["Hf", 0.0589, 0.633, 0.8758], ["N", 0.6915, 0.3516, 0.8103], ["O", 0.5756, 0.9647, 0.7599]]}, "definitions": "The barrier for holes is the channel's valence edge less the insulator's, and that for electrons is the insulator's conduction edge less the channel's. By our own rule, the glass's valence edge passes over one filled level for every 20 anions, which in oxides usually puts it 0.2 to 0.7 eV under the highest, and with nitrogen can put it further. Its conduction edge passes over up to as many empty levels that are spread over fewer than ten atoms.", "run_times": ["r²SCAN and HSE06 on the channel's crystal (8 atoms): 8 s on 16 vCPUs (Intel Xeon).", "melt, quench and vibrations of the glass with PET-MAD, 6 runs (104 atoms): 979 to 2,378 s each on 4 vCPUs (AMD EPYC, Intel Xeon).", "r²SCAN relaxation of the glass in the DFT code, 6 runs (104 atoms): 455 to 1,725 s each on 16 vCPUs (Intel Xeon).", "levels of the glass in the DFT code, once with HSE06 and twice with dielectric-dependent PBE0, 6 runs (104 atoms): 422 to 875 s each on 16 vCPUs (AMD EPYC, Intel Xeon).", "melt and quench of the insulator on the channel with PET-MAD, 10 runs (283 atoms): 790 to 2,731 s each on 16 vCPUs (AMD EPYC, Intel Xeon).", "r²SCAN relaxation of the stack in the DFT code, 10 runs (379 atoms): 293 to 1,492 s each on 16 vCPUs (Intel Xeon)."]}